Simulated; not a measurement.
{"formula": "Hf2Ti3TaN6", "space_group": "C2/m", "property": "Bader charges", "method": {"name": "r²SCAN, with Bader's analysis of the density", "program": "our DFT code", "known_error": "In our tests on over 100 crystals, our DFT code's and VASP's mean charges of an element differed by 0.01 e in the median, and by about 0.3 e at most, in perchlorates, where our DFT code's match a calculation with all the electrons."}, "notes": ["A Bader charge is not an oxidation state: in a salt it's usually smaller, and in an alloy it also counts how the atoms share the space.", "Our own script averages the atoms' charges, and gives any maximum of the density on a bond between two like atoms of a non-metal or metalloid to those atoms.", "Electrons between the atoms, as in an electride, count as an atom's unless the density has a maximum there.", "The values leave out spin–orbit coupling."], "structure": {"cell": {"a": 5.361, "b": 9.292, "c": 5.327, "beta": 109.51}, "sites": [["Hf", "4g", 0, 0.1659, 0], ["Ti", "2c", 0, 0, 0.5], ["Ti", "4h", 0, 0.3376, 0.5], ["Ta", "2b", 0, 0.5, 0], ["N", "4i", 0.2537, 0, 0.2597], ["N", "8j", 0.2485, 0.1666, 0.7419]], "relaxed_in": "r²SCAN", "starting_structure": "a calculated one from the Alexandria database"}, "values": {"mean_charges_e": {"Hf": 2.1, "Ti": 1.78, "Ta": 1.95, "N": -1.92}, "mean_basin_volumes_Å3": {"Hf": 10.4, "Ti": 8.1, "Ta": 11.2, "N": 11.5}}, "ground_state": {"method": "r²SCAN", "program": "our DFT code", "energy_above_hull_meV_per_atom": 80, "magnetic_order": "none"}, "run_times": {"this_property": ["Our DFT code, r²SCAN single point with Bader charges (12 atoms, 810 k-points): 20 s on 16 vCPUs (AMD EPYC)."]}}